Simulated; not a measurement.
{"formula": "InGa3Sn2", "space_group": "Cmmm", "property": "orbital make-up of the electronic states", "method": {"name": "r²SCAN, with Löwdin's projections of the states", "program": "our DFT code", "known_error": "In our tests on 61 crystals, our DFT code and VASP agreed within 0.05 eV on a centre and 1 point on a share nine times in ten, but another choice of orbitals often changes a share by 10 to 60% of itself, and typically moves a centre by 0.1 eV, or by 0.3 for an early metal's d and 0.7 for a metal's p."}, "notes": ["Our DFT code projects the states on free atoms' orbitals, made orthogonal by Löwdin's method, and our own script averages over energy, so counts and shares are approximate.", "A shell's centre is the mean energy of the middle 80% of its filled states, over all its element's atoms, and its marks are the means around their 10% and 90% points. Its count includes its share of the bonds, so a formally empty shell has one too.", "Energies are from the Fermi level, and states are counted down to −17 eV. A shell may have gaps between its marks, so its centre is a mean and needn't be a level. Weight in a distant band can pull a mark far out, and the centre too.", "Densities of states are of both spins, and are converged to about 5%, except beside narrow peaks and in dips. Those at the Fermi level are averaged over about 0.1 eV, so beside a steep edge they take in its tail.", "The rest of the states lies in shells that aren't named, such as most elements' outer s, or in no orbital, as between the atoms.", "These states are calculated without spin–orbit coupling, which would split In 5p and Sn 5p.", "The remaining notes are on the crystal's structure and ground state.", "r²SCAN puts grey tin, the reference for Sn, about 0.1 eV per atom too far below white tin, the metal (against the real difference in Mehl et al., arXiv:2010.07168). So a metal's formation energy can be about 0.1 eV too high for each Sn atom, as our fit to measured intermetallics also finds, with a wide scatter. That changes its energy above the hull only where elemental Sn is a competing phase."], "caution": "The crystal's structure or ground state is in some doubt; see the notes after the results.", "values": {"filled_shells": {"In 5s": {"electrons_per_atom": 1.2, "centre_eV": -4.56, "lower_mark_eV": -9.0, "upper_mark_eV": -1.0}, "In 5p": {"electrons_per_atom": 1.7, "centre_eV": -4.32, "lower_mark_eV": -9.2, "upper_mark_eV": -0.7}, "Ga 4s": {"electrons_per_atom": 1.4, "centre_eV": -5.0, "lower_mark_eV": -9.2, "upper_mark_eV": -1.2}, "Ga 4p": {"electrons_per_atom": 1.7, "centre_eV": -4.01, "lower_mark_eV": -9.2, "upper_mark_eV": -0.6}, "Sn 5s": {"electrons_per_atom": 1.5, "centre_eV": -6.43, "lower_mark_eV": -10.1, "upper_mark_eV": -1.8}, "Sn 5p": {"electrons_per_atom": 2.2, "centre_eV": -3.53, "lower_mark_eV": -8.3, "upper_mark_eV": -0.6}}, "states_at_the_fermi_level_per_eV_per_atom": 0.42, "mean_states_per_eV_per_atom_in_ranges_from_the_fermi_level": {"−1.5 to 0 eV": 0.43, "−0.3 to 0 eV": 0.42, "0 to 0.3 eV": 0.42, "0 to 1.5 eV": 0.45}, "shares_at_the_fermi_level_percent": {"Ga 4p": 33, "Sn 5p": 29, "Ga 4s": 14, "In 5p": 10, "Sn 5s": 7, "In 5s": 5, "the rest": 3}, "states_at_the_fermi_level_per_eV_per_atom_of_its_element": {"In 5s": 0.12, "In 5p": 0.24, "Ga 4s": 0.11, "Ga 4p": 0.28, "Sn 5s": 0.086, "Sn 5p": 0.36}}, "structure": {"cell": {"a": 4.762, "b": 14.248, "c": 3.994}, "sites": [["In", "2a", 0, 0, 0], ["Ga", "2c", 0.5, 0, 0.5], ["Ga", "4j", 0, 0.1664, 0.5], ["Sn", "4i", 0, 0.333, 0]], "relaxed_in": "r²SCAN", "starting_structure": "a calculated one from the Alexandria database"}, "ground_state": {"method": "r²SCAN", "program": "our DFT code", "energy_above_hull_meV_per_atom": 178, "magnetic_order": "none"}, "notes_on_the_results": {"notes": ["Within 1.5 eV of the Fermi level the density of states, per eV and atom and averaged over about 0.1 eV, is highest (0.48) at +0.95 eV. Within 1.5 eV of the Fermi level it is lowest (0.41) at −1.45 eV.", "The remaining notes are on the crystal's structure and ground state.", "Started from a learned potential's guess instead, DFT relaxes the crystal into another form, with space group Cmmm and 22.99 Å³ per atom, which is 14 meV per atom lower, and which the energy above the hull doesn't count."]}, "run_times": {"this_property": ["Our DFT code, r²SCAN single point with density of states (6 atoms, 576 k-points, 3,825-point k-mesh for the density of states): 21 s on 16 vCPUs (AMD EPYC)."]}}